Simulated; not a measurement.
{"formula": "SnGe4Te4Se", "space_group": "R3m", "property": "surface energy and band edges", "of": {"face": "(1 0 -1 1)", "terminations": ["Ge, with Te at 0.38 Å, Ge at 0.72 Å, Te at 1.11 Å and Ge at 1.44 Å beneath it as cut", "Se, with Ge at 0.37 Å, Te at 0.71 Å and Sn at 1.11 Å beneath it as cut"]}, "method": {"name": "r²SCAN+rVV10 on a slab", "program": "dft"}, "notes": ["The cut breaks 11.9 Ge–Te (2.82 to 3.22 Å), 2.7 Ge–Se (3.14 Å) and 1.3 Sn–Se (2.81 Å) bonds per nm², besides 1.3 Sn–Te (3.37 Å) contacts, for the two new faces together.", "The slab's two sides differ, so its energy and stress are their means, and any pair of numbers is in the order of the terminations.", "The slab is bare and stoichiometric. A learned potential (PET-OMat) chose its cut.", "The values leave out spin–orbit coupling.", "The remaining notes are on the crystal's structure and ground state.", "Without spin–orbit coupling, a narrow gap in r²SCAN+rVV10 of a compound of Sb, Te, Hg or Tl can be too wide as well as too narrow."], "caution": "Some of these results are doubtful; see the notes after them.", "structure": {"cell": {"a": 4.179, "c": 54.037}, "sites": [["Sn", "3a", 0, 0, 0], ["Ge", "3a", 0, 0, 0.1965], ["Ge", "3a", 0, 0, 0.3971], ["Ge", "3a", 0, 0, 0.5959], ["Ge", "3a", 0, 0, 0.7969], ["Te", "3a", 0, 0, 0.0909], ["Te", "3a", 0, 0, 0.2897], ["Te", "3a", 0, 0, 0.4907], ["Te", "3a", 0, 0, 0.8902], ["Se", "3a", 0, 0, 0.6934]], "relaxed_in": "r²SCAN+rVV10", "starting_structure": "a calculated one from the Materials Project", "slab": {"atoms": 50, "thickness_A": 18.1, "surface_cell": {"a": 4.18, "b": 18.17, "gamma": 96.6}}}, "values": {"mean_surface_energy_J_per_m2": null, "ionisation_energy_eV": null, "electron_affinity_eV": null}, "ground_state": {"method": "r²SCAN+rVV10", "program": "dft", "energy_above_hull_meV_per_atom": 33, "magnetic_order": "none"}, "notes_on_the_results": {"notes": ["As cut, the slab has an electric field inside, from a polar cut or from charge that passes between its sides, and it wasn't relaxed. Another termination of this face needn't have one. Such a field tilts a slab's levels, and makes its energy depend on its thickness. So its figures are unreliable, and none is given as a value."], "on_the_method": {"known_error": "None applies, since it gives no value."}}, "run_times": {"this_property": ["The learned potential PET-OMat, first guess at the structure, which DFT may not use (10 atoms): 11 s on 4 vCPUs (AMD EPYC).", "The learned potential PET-OMat, screening and relaxations of candidate slabs, 6 runs (at most 128 atoms): from 24 s (1 face) to 3.1 min (14 faces) on 16 vCPUs, summing to 8.5 min.", "r²SCAN+rVV10 single point, 32 runs: from 12 s (20 atoms, 49 k-points, cell with vacuum) to 9.4 min (120 atoms, 21 k-points, cell with vacuum) on 16 vCPUs, summing to 61 min.", "r²SCAN+rVV10 single point, 6 runs: from 11 s (10 atoms, 98 k-points) to 44 s (10 atoms, 140 k-points) on 4 vCPUs (AMD EPYC), summing to 2.6 min.", "r²SCAN+rVV10 single point with band energies, 2 runs (10 atoms, bands at 1 k-point): 5 s (64 k-points) and 6 s (100 k-points) on 4 vCPUs (AMD EPYC).", "HSE06 single point with band energies (10 atoms, 64 k-points, bands at 6 k-points): 65 s on 16 vCPUs (AMD EPYC).", "Together these used 19 vCPU-hours.", "These runs were for 12 cuts of its faces together."]}}